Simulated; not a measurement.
{"formula": "YB4", "space_group": "P4/mbm", "property": "surface energy and work function", "of": {"face": "(1 1 0)", "terminations": ["Y2B2, with B at 0.88 Å beneath it as cut", "B, with 2 B at 0.56 Å beneath it as cut"]}, "method": {"name": "r²SCAN on a slab", "program": "dft", "known_error": "In our r²SCAN tests, work functions were 0.2 eV too low on average and up to 0.7 (37 faces of 16 crystals), and five elements' mean surface energies within 21% of measurement; compounds' are untested."}, "notes": ["The surface stress is rough: in our test on one face of a metal, it went from 0.8 to 1.9 N/m with the mesh and the thickness.", "The slab's two sides differ, so its energy and stress are their means, and any pair of numbers is in the order of the terminations.", "The slab is bare and stoichiometric. A learned potential (PET-OMat) chose its cut and starting positions, from which r²SCAN relaxed it, with its middle held. A reconstruction may have been missed, and no other thickness was tried."], "values": {"mean_surface_energy_J_per_m2": 2.62, "work_function_eV": [2.87, 4.83], "mean_tensile_surface_stress_averaged_over_directions_N_per_m": 0.1, "outer_atoms_move_out_from_slab_middle_A": [{"Y": -0.15, "B": -0.18}, {"B": -0.46}]}, "measured": ["Measured on YB4 (phase not stated): work function 3.45 eV (1890 K, effective work function, approximate, thermionic emission).", "Measured on YB4 (phase not stated): work function 3.2 eV (1530 to 1890 K, Richardson value, powder cathode on Ta after conditioning, thermionic emission)."], "structure": {"cell": {"a": 7.103, "c": 4.018}, "sites": [["Y", "4g", 0.182, 0.682, 0], ["B", "4e", 0, 0, 0.2032], ["B", "4h", 0.4127, 0.9127, 0.5], ["B", "8j", 0.0385, 0.1757, 0.5]], "relaxed_in": "r²SCAN", "starting_structure": "a calculated one from the Materials Project", "slab": {"atoms": 60, "thickness_A": 15.1, "surface_cell": {"a": 4.02, "b": 10.04, "gamma": 90.0}}}, "ground_state": {"method": "r²SCAN", "program": "dft", "energy_above_hull_meV_per_atom": 0, "magnetic_order": "none"}, "notes_on_the_results": {"notes": ["The cut breaks 49.6 Y–B (2.73 to 2.85 Å), 12.4 Y–Y (3.66 to 3.68 Å) and 7.4 B–B (1.72 to 1.75 Å) bonds per nm², for the two new faces together."]}, "run_times": {"this_property": ["The learned potential PET-OMat, first guess at the structure, which DFT may not use (20 atoms): 8 s on 4 vCPUs (Intel Xeon).", "The learned potential PET-OMat, screening and relaxations of candidate slabs, 4 runs: from 55 s (at most 112 atoms, 1 face) to 4.1 min (at most 112 atoms, 11 faces) on 16 vCPUs, summing to 9.0 min.", "r²SCAN relaxation in a fixed cell, 4 runs (cell with vacuum): from 3.3 min (40 atoms, 54 k-points, 7 steps) to 12 min (100 atoms, 16 k-points, 6 steps) on 16 vCPUs (AMD EPYC), summing to 31 min.", "r²SCAN single point, 7 runs: from 13 s (20 atoms, 1,120 k-points) to 3.6 min (100 atoms, 36 k-points, cell with vacuum) on 16 vCPUs (AMD EPYC), summing to 11 min.", "Together these used 14 vCPU-hours.", "These runs were for 4 cuts of its faces together."]}}